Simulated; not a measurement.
{"formula": "KMgInCl6", "space_group": "P-31c", "property": "Bader charges", "method": {"name": "r²SCAN+rVV10, with Bader's analysis of the density", "program": "our DFT code", "known_error": "In our tests on over 100 crystals, our DFT code's and VASP's mean charges of an element differed by 0.01 e in the median, and by about 0.3 e at most, in perchlorates, where our DFT code's match a calculation with all the electrons."}, "notes": ["A Bader charge is not an oxidation state: in a salt it's usually smaller, and in an alloy it also counts how the atoms share the space.", "Our own script averages the atoms' charges, and gives any maximum of the density on a bond between two like atoms of a non-metal or metalloid to those atoms.", "The remaining notes are on the crystal's structure and ground state.", "The gap of a halide in r²SCAN+rVV10 is typically 25 to 35% too narrow, by our tests."], "structure": {"cell": {"a": 6.511, "c": 13.451}, "sites": [["K", "2b", 0, 0, 0], ["Mg", "2c", "1/3", "2/3", 0.25], ["In", "2d", "2/3", "1/3", 0.25], ["Cl", "12i", 0.0027, 0.3707, 0.143]], "relaxed_in": "r²SCAN+rVV10", "starting_structure": "a calculated one from the Alexandria database"}, "values": {"mean_charges_e": {"K": 0.88, "Mg": 1.74, "In": 1.76, "Cl": -0.73}, "mean_basin_volumes_Å3": {"K": 21.6, "Mg": 5.5, "In": 13.5, "Cl": 33.4}}, "ground_state": {"method": "r²SCAN+rVV10", "program": "our DFT code", "energy_above_hull_meV_per_atom": 0, "magnetic_order": "none"}, "notes_on_the_results": {"notes": ["The basins leave out 2% of the cell, where the density is under 0.001 electrons per bohr³."]}, "run_times": {"this_property": ["Our DFT code, r²SCAN+rVV10 single point with Bader charges (18 atoms, 108 k-points): 11 s on 16 vCPUs (Intel Xeon)."]}}